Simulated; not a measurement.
{"formula": "K2Nd2IrO7", "space_group": "R-3c", "property": "band gap and magnetic moments under pressure", "method": {"name": "r²SCAN, from cells of slightly less and more volume with the shape and atoms relaxed, at 0 K", "program": "our DFT code", "known_error": "In our tests of r²SCAN on nine mostly stiff crystals without moments, the gap's dE/d ln V was on average 1.0 eV from the measured one and its dE/dP 7 meV per GPa, though a soft crystal's error per GPa can be many times that, and those tests say nothing of a magnet's slopes; none of those tests used our PAW files with 4f in the core."}, "notes": ["With 4f held in the core, the band edges are those of the other electrons, and the real crystal may have a 4f level between them.", "The slopes leave out spin–orbit coupling, which can change them.", "The remaining notes are on the crystal's structure and ground state.", "Nd is calculated as trivalent, with its 4f electrons held in the core, so their moment and levels are left out. Its PAW file is pslibrary's, regenerated with an added f projector that was set by agreement with VASP.", "With spin–orbit coupling a gap in r²SCAN is usually too narrow, so it needn't be nearer the real one than the gap without.", "The ground state's values with spin–orbit coupling are our DFT code's without it, plus the changes that VASP finds in r²SCAN, since our DFT code can't add it with our PAW files that hold 4f electrons in the core.", "The magnetic orders were compared without spin–orbit coupling, which is strong on Ir, and can change which is lowest.", "r²SCAN can choose the wrong magnetic order, or give one to a crystal that really has none."], "caution": "Some of these results are doubtful; see the notes after them.", "structure": {"cell": {"a": 5.67, "c": 38.152}, "sites": [["K", "12c", 0, 0, 0.0869], ["Nd", "12c", 0, 0, 0.191], ["Ir", "6b", 0, 0, 0], ["O", "6a", 0, 0, 0.25], ["O", "36f", 0.0135, 0.4306, 0.1939]], "relaxed_in": "r²SCAN", "starting_structure": "a calculated one from the Materials Project"}, "values": {"gap_slope_with_pressure_meV_per_GPa": -8.1, "gap_slope_with_log_volume_eV": 0.68, "least_direct_gap_slope_with_log_volume_eV": 0.93, "log_moment_slope_with_log_volume": 0.12, "hydrostatic_bulk_modulus_GPa": 84.3}, "ground_state": {"method": "r²SCAN", "program": "our DFT code", "energy_above_hull_meV_per_atom": 0, "band_gap_eV": 1.01, "band_gap_with_spin_orbit_eV": 0.9, "magnetic_order_without_4f_moments": "antiferromagnetic"}, "notes_on_the_results": {"notes": ["With 2% less and more volume (steps of 0.02 in ln V), and the shape and atoms relaxed, in the same magnetic order, the pressure changes by +1.76 and −1.61 GPa, which is a bulk modulus of 84.3 GPa. Each 1% of volume changes a by 0.41% and c by 0.19%.", "The r²SCAN gap changes by −15 meV when squeezed and by +13 meV when stretched, so dE/d ln V is 0.68 eV and dE/dP is −8.1 meV per GPa.", "The least direct gap changes by −19 meV when squeezed and by +18 meV when stretched, so its dE/d ln V is 0.93 eV and its dE/dP is −11.0 meV per GPa.", "The integral of the spin density's size, which is 0.25 μB per atom, changes by −0.25% when squeezed and by +0.23% when stretched, so d ln m/d ln V is 0.12.", "A slope of under 1 eV in the volume is within the method's error, so even its sign is unsure.", "The remaining notes are on the crystal's structure and ground state.", "The ground state's band edges weren't searched for again with spin–orbit coupling, so its gap with that may be too wide.", "Without a U, the gap in r²SCAN of a compound with moments on an open d shell can be several times too narrow."]}, "run_times": {"this_property": ["Our DFT code, r²SCAN relaxation in a fixed cell, 7 runs (48 atoms, 60 k-points, spin-polarised): from 56 s (2 steps) to 98 s (5 steps) on 16 vCPUs (AMD EPYC), summing to 9.1 min.", "Our DFT code, r²SCAN single point with band energies, 3 runs (48 atoms, 60 k-points, bands at 38 k-points, spin-polarised): 68 to 80 s each on 16 vCPUs (AMD EPYC), summing to 3.6 min.", "Together these used 3.4 vCPU-hours."]}}